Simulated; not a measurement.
{"formula": "Ba4Bi3MgO12", "space_group": "Im-3m", "property": "electric field gradients and quadrupole couplings", "method": {"name": "r²SCAN", "program": "dft", "known_error": "In our tests on 74 crystals, 83 quadrupole couplings of various elements lay typically 10% from the measured ones, and within 25% four times in five, though small ones can be far off."}, "notes": ["The gradients are for atoms at rest. Vzz is the tensor's principal value of largest size. A coupling is the size of eQVzz/h, for the isotope's tabulated quadrupole moment Q (Stone, IAEA, INDC(NDS)-0833, 2021, and for Bi arXiv:2503.19488). A site's number counts its element's sites in the structure's order. The gradients are calculated with harder PAW data than usual, which can change the gradients at elements other than Bi by about a tenth.", "Spin–orbit coupling is left out, which can move the gradients at and beside Bi. In our tests it moved some heavy elements' by next to nothing, and Bi's in Bi₂Se₃ by over half."], "caution": "Some of these results are doubtful; see the notes after them.", "structure": {"cell": {"a": 8.501}, "sites": [["Ba", "8c", 0.25, 0.25, 0.25], ["Bi", "6b", 0, 0.5, 0.5], ["Mg", "2a", 0, 0, 0], ["O", "12d", 0.25, 0, 0.5], ["O", "12e", 0.2533, 0, 0]], "relaxed_in": "r²SCAN", "starting_structure": "a calculated one from the Materials Project"}, "values": {"sites": {"Ba": {"Vzz_1e21_V_per_m2": -4.5, "asymmetry": 0.0, "isotope": "137Ba", "quadrupole_coupling_size_MHz": 25.7, "highest_NQR_line_MHz": 12.8}, "Bi": {"Vzz_1e21_V_per_m2": -28.8, "asymmetry": 0.0, "Vzz_axis": "along ⟨100⟩ (towards a neighbouring O)", "isotope": "209Bi", "quadrupole_coupling_size_MHz": 294, "highest_NQR_line_MHz": 49.0}, "Mg": {"Vzz_1e21_V_per_m2": 0.0}, "O1": {"Vzz_1e21_V_per_m2": 12.5, "asymmetry": 0.0, "isotope": "17O", "quadrupole_coupling_size_MHz": 7.76, "highest_NQR_line_MHz": 2.33}, "O2": {"Vzz_1e21_V_per_m2": 11.4, "asymmetry": 0.0, "isotope": "17O", "quadrupole_coupling_size_MHz": 7.07, "highest_NQR_line_MHz": 2.12}}}, "ground_state": {"method": "r²SCAN", "program": "dft", "energy_above_hull_meV_per_atom": 14, "magnetic_order": "none"}, "notes_on_the_results": {"notes": ["Among the atoms of Bi, Vzz lies along 3 different directions.", "By Löwdin's projections, Bi's p orbital along the axis of Vzz holds 0.57 electrons, and the two across it 0.56 each on average. These counts move charge from anions to cations, so they compare only between sites with like neighbours, and to about 0.03 electron. In our tests an imbalance of under 0.2 electron followed the gradient poorly.", "At Ba, O1 and O2, a coarser mesh of k-points may change the gradient by up to a quarter, or by 0.04 × 10²¹ V/m² where it is small.", "The remaining notes are on the crystal's structure and ground state.", "By the formula's charges, its Bi has a partly filled s shell, so in the real crystal those ions may split into two valences and open a gap. In our tests BaBiO₃, SrBiO₃ and BiO₂ were metals with one Bi site, but had gaps in lower forms with two."]}, "run_times": {"this_property": ["r²SCAN single point with electric field gradients (20 atoms, 9×9×9 k-mesh, 800 eV cutoff): 20 s on 16 vCPUs (AMD EPYC).", "r²SCAN single point with electric field gradients (20 atoms, 7×7×7 k-mesh, 800 eV cutoff): 51 s on 4 vCPUs (AMD EPYC).", "r²SCAN single point (20 atoms, 7×7×7 k-mesh): 21 s on 4 vCPUs (AMD EPYC).", "Together these used 10 vCPU-minutes."]}}